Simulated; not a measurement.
{"fragment": "Ru(acac)2(CO)2", "formula": "RuC12H14O6", "covered_by": "H*, 12 in the cell, or 7.5 a nm²", "abbreviations": {"acac": "acetylacetonate, C5H7O2"}, "face": "Ru(0001)", "about": "Part of a network of reactions for the thermal atomic layer deposition of Ru on itself. The slab was cut from the crystal at rev-vdW-DF2's lattice (a = 2.711, c = 4.276 Å), and is 6.4 Å thick, with its lowest 50% of atoms held. In rev-vdW-DF2's tests of this slab with Cl, CO and an adatom, a finer k-mesh than the energies' moved an energy of adsorption by up to 0.01 eV (0.5%), a wider cell (where the site was the same) by 0.01 eV (0.6%), and more held layers by 0.07 eV (3.3%), where the percentages are of those energies' mean size.", "method": "Plane-wave PAW DFT in our DFT code. rev-vdW-DF2 made the structures and vibrations, from starts that learned potentials proposed, and r²SCAN+rVV10, optB88-vdW and RPBE are single points on those structures. optB88-vdW is close kin to rev-vdW-DF2, so their agreement shows little. RPBE has no dispersion, so it binds large fragments too weakly, to the slab and to each other. A star marks what is adsorbed. Energies are electronic, with no zero-point energy unless they say so. PET-MAD ran with D3 dispersion. The slab is Ru100, with its lowest 50 atoms held, in a cell of 1.59 nm² by 27.5 Å, with a dipole correction. Its k-mesh is 2×2 shifted for structures and 3×3 shifted for energies, which are extrapolated from a Gaussian smearing of 0.2 eV. Each energy had a search for lower electronic states. rev-vdW-DF2's also tested for a magnet, and the other methods have spin only where it found one. In a bond or a structure the slab's atoms are marked (s) and the layer's (l), and z is from the slab's highest atom under the layer alone. Atoms count as bonded within 1.22 times the sum of their covalent radii plus 0.1 Å, and hollows of different stacking aren't told apart. Wavenumbers are with the slab held still, so by the reduced mass the stretch of a bond to one of its atoms is too low, by up to about half where that atom is much the lighter. The layer is held still too, so the stretch of a heavy atom's bond to one of its light atoms can be several times too low. The layer's copies are spectators, and whatever the equation names is added to them. Every structure has that same count, which stay whole on the slab but are arranged anew, and its energy is taken against the layer alone, as its own search arranged it, which needn't be the lowest way. What is added can squeeze the spectators into the rest of a small cell, which can cost more than on a wide face at this coverage. Only a metal atom that is added, bare or in a complex, may bond to spectators, and not if one of its ligands is their like. Any other bond to one counts as another species, and so as another step. Whether such a layer would form, or last at a process's temperature, isn't tested here.", "the_layer_alone_in_rev-vdW-DF2": {"copies_by_their_bonds": {"H to 3 Ru": 12}}, "known_errors": ["Against 9 binding energies of H, O and small molecules on Ru, Rh and Ir, derived from measurements, the mean absolute error was 0.33 eV (29% of the mean size) in rev-vdW-DF2, 0.49 (43%) in r²SCAN+rVV10, 0.33 (29%) in optB88-vdW and 0.29 (25%) in RPBE. In rev-vdW-DF2, all of them were too strong. RPBE's error is mostly that of NH₃ and two alkanes, which it binds too weakly or not at all. In rev-vdW-DF2, 7 differences between them of over 0.2 eV (0.61 on average) were 25% off, and 100% had the right sign. So rev-vdW-DF2 missed our pass mark (0.2 eV and 25%, with differences under 50% off and 85% right in sign). Trends between faces are barely tested. No measured case had a halogen, a precursor or a large ligand, or was on Mo or a compound.", "In all 26 whole reactions that were checked against tabulated enthalpies (of metal halides, carbonyls and RuO₄), all four methods put the way from the gaseous precursor to the film too far uphill, by a mean 1.6 to 1.9 eV a molecule (47% to 57% of the mean size). Their spread doesn't show this error, and how it's shared among the steps is unknown.", "That check is of clean faces. Among spectators only two values were checked, water's binding among O on Ru and CO's barrier to burning among O on Rh (with 0.44 of a layer, against the measured 0.5), and the mean absolute error was 0.18 eV (20% of the mean size) in rev-vdW-DF2, 0.33 (37%) in r²SCAN+rVV10, 0.18 (21%) in optB88-vdW and 0.27 (30%) in RPBE. These are too few for a pass.", "A lower arrangement may exist. A fragment that is no step's reactant has seldom had such a start.", "Of 161 random states and tops on covered faces, a search twice as long from another seed found one lower by over 0.1 eV for 29 (18%), by 1.12 eV at most, and only a higher one for 25. It found one for 1 of the 2 that had none.", "In 14 random cases with no spin in the narrower cells, VASP's r²SCAN+rVV10 gave the saddles' heights over their two ends within 0.008 eV of this program's on average (1.0% of their mean size), and 0.04 eV at worst."], "search": "The learned potential PET-MAD relaxed 56 starts, and then 72 changes to the lowest. The starts brought the free molecule down onto the layer or into a hole in it, or took its poses from the clean face, so a lower form may lie behind a barrier. Another learned potential relaxed the lowest again. DFT relaxed 5 of the proposed structures.", "reaction": "Ru(acac)2(CO)2(g) → Ru(acac)2(CO)2*", "its_energy_eV": {"covered": {"rev-vdW-DF2": -2.58, "r²SCAN+rVV10": -3.23, "optB88-vdW": -2.56, "RPBE": 0.77, "range": "4.00 eV, 175% of their mean size (0.67 eV without RPBE)", "signs": "differ, but only by RPBE's"}, "clean": {"rev-vdW-DF2": -2.88, "r²SCAN+rVV10": -3.7, "optB88-vdW": -2.76, "RPBE": 0.52}}, "rise_from_the_clean_face_eV": {"rev-vdW-DF2": 0.3, "r²SCAN+rVV10": 0.47, "optB88-vdW": 0.2, "RPBE": 0.24, "range": "0.27 eV, 89% of their mean size (0.27 eV without RPBE)", "signs": "agree"}, "entrance": "PET-MAD pressed the molecule through the layer onto the slab and lifted it off in several ways, and DFT relaxed only the highest point of the lowest one or two, with the height of its centre held and springs that keep its bonds from stretching far, which can raise it. A point whose layer then moved by over 0.8 Å is passed over, so the easiest way in may be lower. It lay 2.7 Å from the slab, and at -0.60 eV against the free molecule in rev-vdW-DF2. So no clear barrier over the gas was seen, but the potential may hide one further in.", "in_rev-vdW-DF2": {"bonded": "Ru to 1 Ru; C to 1 Ru (×4); O to 1 Ru (×3)", "bonded_on_the_clean_face": "Ru to 1 Ru; O to 1 Ru (×3); C to 1 Ru (×2); H to 1 Ru; C to 2 Ru", "bonds_to_the_slab_Å": {"Ru1–Ru(s)": [2.97], "C6–Ru(s)": [2.29], "O7–Ru(s)": [2.08], "C8–Ru(s)": [2.25], "C10–Ru(s)": [2.27], "O15–Ru(s)": [2.06], "C32–Ru(s)": [1.93], "O33–Ru(s)": [2.27]}, "own_bonds_Å": {"C2–C6": 1.51, "Ru1–O7": 2.11, "C6–O7": 1.39, "C6–C8": 1.43, "C8–C10": 1.47, "C10–C11": 1.52, "Ru1–O15": 2.15, "C10–O15": 1.41, "C16–C20": 1.5, "Ru1–O21": 2.07, "C20–O21": 1.28, "C20–C22": 1.4, "C22–C24": 1.41, "C24–C25": 1.51, "Ru1–O29": 2.06, "C24–O29": 1.28, "Ru1–C30": 1.84, "C30–O31": 1.16, "Ru1–C32": 2.08, "C32–O33": 1.23}, "bader_charge_e": -1.03, "bader_charges_e": {"Ru1": 1.26, "C2": 0.02, "C6": 0.44, "O7": -1.02, "C8": -0.1, "C10": 0.4, "C11": 0.03, "O15": -1.03, "C16": 0.02, "C20": 0.73, "O21": -1.08, "C22": -0.05, "C24": 0.76, "C25": 0.02, "O29": -1.06, "C30": 0.95, "O31": -1.11, "C32": 0.55, "O33": -1.08}, "work_function_eV": {"the_layer_alone": 5.31, "with_it": 4.1}, "wavenumbers_cm-1": "27 52 56 60 68 71 87 96 99 106 112 122 159 159 182 197 211 227 239 250 256 261 268 278 280 300 320 359 363 375 383 405 428 437 448 489 513 537 544 549 562 581 593 627 651 656 670 770 794 815 849 927 933 939 983 986 1001 1003 1010 1018 1021 1038 1133 1184 1184 1239 1261 1341 1345 1347 1349 1364 1395 1400 1416 1417 1421 1426 1426 1432 1450 1510 1514 1551 1974 2761 2920 2928 2952 2955 2993 3007 3014 3025 3028 3043 3054 3055 3118", "to_the_nearest_spectators_Å": ["O33–H(l) 2.63", "C11–H(l) 2.74", "H9–H(l) 2.81"], "structure_Å": "Ru1 0.00 0.00 2.82; C2 2.15 -3.52 2.76; H3 2.28 -3.11 3.77; H4 1.97 -4.60 2.82; H5 3.12 -3.35 2.24; C6 1.01 -2.78 2.10; O7 1.31 -1.44 1.99; C8 -0.31 -3.35 2.16; H9 -0.35 -4.35 2.60; C10 -1.60 -2.65 2.09; C11 -2.61 -3.00 3.17; H12 -3.59 -2.55 2.94; H13 -2.27 -2.60 4.14; H14 -2.74 -4.09 3.26; O15 -1.48 -1.27 1.92; C16 -0.01 -2.40 6.46; H17 1.07 -2.33 6.62; H18 -0.22 -3.38 6.02; H19 -0.53 -2.32 7.42; C20 -0.44 -1.32 5.50; O21 0.11 -1.40 4.34; C22 -1.39 -0.37 5.88; H23 -1.81 -0.45 6.88; C24 -1.93 0.61 5.03; C25 -3.11 1.43 5.47; H26 -2.89 2.50 5.32; H27 -3.98 1.19 4.84; H28 -3.37 1.25 6.52; O29 -1.54 0.89 3.84; C30 1.35 1.00 3.57; O31 2.22 1.59 4.06; C32 -0.41 1.75 1.77; O33 -0.91 2.80 2.16; Ru(s) 0.36 1.15 0.11; Ru(s) 0.37 -3.52 0.02; Ru(s) 1.68 -1.17 -0.04; Ru(s) -2.33 -3.45 0.09; Ru(s) -1.09 -1.14 -0.10; Ru(s) -1.05 3.52 0.01; H(l) -1.03 5.18 1.03; H(l) -3.70 -4.28 1.01; H(l) 0.32 -6.60 1.06"}, "run_times": ["a search for a fragment's layers with the learned potential PET-MAD (138 atoms): 2,236 s on 16 vCPUs (AMD EPYC).", "anneals by molecular dynamics, and relaxations with a learned potential, and not DFT (112 atoms): 96 s on one shared H100.", "relaxations with a learned potential, and not DFT, 2 runs (112 to 145 atoms): 1 to 4 s each on one shared H100.", "rev-vdW-DF2 relaxation of a slab in our DFT code, 9 runs (112 to 145 atoms): 59 to 2,038 s each on 16 vCPUs (AMD EPYC, Intel Xeon).", "rev-vdW-DF2 single point on a slab in our DFT code, with a search for lower electronic states, 7 runs (112 to 145 atoms): 43 to 2,605 s each on 16 vCPUs (AMD EPYC, Intel Xeon).", "a search for a fragment's poses with the learned potential PET-MAD (133 atoms): 1,183 s on 16 vCPUs (AMD EPYC).", "a search for a fragment's poses among spectators with the learned potential PET-MAD (145 atoms): 2,392 s on 16 vCPUs (Intel Xeon).", "r²SCAN+rVV10 single point on a slab in our DFT code, with a search for lower electronic states, 4 runs (112 to 145 atoms): 320 to 846 s each on 16 vCPUs (AMD EPYC, Intel Xeon).", "optB88-vdW single point on a slab in our DFT code, with a search for lower electronic states, 4 runs (112 to 145 atoms): 93 to 495 s each on 16 vCPUs (AMD EPYC, Intel Xeon).", "RPBE single point on a slab in our DFT code, with a search for lower electronic states, 4 runs (112 to 145 atoms): 63 to 193 s each on 16 vCPUs (AMD EPYC, Intel Xeon).", "rev-vdW-DF2 force constants of an adsorbate by finite differences in our DFT code, 6 runs (145 atoms): 1,374 to 2,914 s each on 16 vCPUs (AMD EPYC, Intel Xeon).", "rev-vdW-DF2 relaxation with a molecule's height held in our DFT code, with the learned potential PET-MAD choosing the steps, 2 runs (145 atoms): 661 to 833 s each on 16 vCPUs (AMD EPYC).", "a run of our DFT code that needed more memory (145 atoms): 406 s on 16 vCPUs (AMD EPYC).", "rev-vdW-DF2 single point on a slab in our DFT code, with a search for lower electronic states (145 atoms): 924 s on 32 vCPUs (Intel Xeon)."]}